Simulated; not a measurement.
{"formula": "Zr2CrPd9", "space_group": "P4/mmm", "property": "relaxed structure and formation energy", "method": {"name": "r²SCAN", "program": "dft", "known_error": "On magnetic metals in our tests, it missed measured formation enthalpies by 0.08 eV per atom and volumes by 2% on average. Its competing phases and elements may have used any of our builds. Put on one zero, their energies agreed within 0.13 meV per atom in nine of ten, but about one magnetic run in fifty ended in another state."}, "notes": ["A learned potential took the relaxation's first steps, and DFT finished it. No distortion of lower symmetry was looked for, except any that an order of spins or orbitals brings, so the crystal may be unstable against one.", "The hull is built from a list of measured and predicted phases of these elements, in the same method. Most of those were relaxed by a learned potential and then loosely by DFT, which in a few left the potential's cell as it was.", "In our tests the cohesive energies of 22 transition metals missed by 0.4 eV per atom on average, and a compound carries its elements' errors in proportion.", "The states at the Fermi level are averaged over about 0.1 eV.", "A label such as Pd1 counts that element's sites, in the structure's order.", "Our list of phases has no other structure of this formula, so none was compared.", "r²SCAN puts the magnetic metals Cr, Fe and Co too low in energy beside many of their compounds, so one that has been made can seem unstable, most of all where that element is among its competing phases. In our tests, the formation energies of CoSb, Co₂P, Zr₂Co, HfCo₂, FeGe, FeSi and Cr₃Si lay about 0.1 to 0.2 eV per atom above measured ones, but those of Pt's alloys with Cr or Fe (CrPt₃, FePt, FePt₃ and Fe₃Pt) lay about as far below.", "r²SCAN can give a metal moments that are too large, or that the real one lacks, and can choose the wrong order."], "caution": "Some of these results are doubtful; see the notes after them.", "values": {"formation_energy_eV_per_atom": -0.621, "energy_above_hull_meV_per_atom": 0, "cohesive_energy_eV_per_atom": 4.94, "band_gap_eV": 0.0, "states_at_fermi_level_per_eV_per_atom": 0.38, "unenhanced_sommerfeld_coefficient_mJ_per_K2_per_mol_of_atoms": 0.89, "density_g_per_cm3": 10.54, "volume_Å3_per_atom": 15.65, "magnetic_order": "antiferromagnetic", "kind_of_order_is_decided_in_this_method": true, "net_moment_μB_per_formula_unit": 0.0, "dimensions_of_bonding": 3, "is_polar": false, "nearest_neighbours_Å": {"Zr–Pd": 2.77, "Cr–Pd": 2.79, "Pd–Pd": 2.79}, "neighbours": {"Zr": "12 Pd (4 at 2.77, 4 at 2.81 and 4 at 2.86 Å) [cuboctahedron]", "Cr": "12 Pd (8 at 2.79 and 4 at 2.81 Å) [cuboctahedron]", "Pd1": "8 Pd at 2.79 Å and 4 Cr at 2.81 Å [cuboctahedron]", "Pd2": "8 Pd at 2.81 Å and 4 Zr at 2.86 Å [cuboctahedron]", "Pd3": "8 Pd (4 at 2.81 and 4 at 2.82 Å) and 4 Zr at 2.81 Å [cuboctahedron]", "Pd4": "2 Zr at 2.77 Å, 2 Cr at 2.79 Å and 8 Pd (2 at 2.79, 4 at 2.81 and 2 at 2.82 Å) [cuboctahedron]"}, "shortest_distances_of_other_pairs_Å": {"Zr–Cr": 3.88, "Zr–Zr": 3.98, "Cr–Cr": 3.98}, "lowest_mixture_of_other_formulas": [{"formula": "ZrPd3", "space_group": "P6_3/mmc", "share_of_atoms": 0.667, "formation_energy_eV_per_atom": -0.847, "structure_is_from": "the Materials Project"}, {"formula": "CrPd3", "space_group": "Pm-3m", "share_of_atoms": 0.333, "formation_energy_eV_per_atom": -0.161, "structure_is_from": "the Materials Project"}], "energy_above_that_mixture_meV_per_atom": -4}, "structure": {"cell": {"a": 3.977, "c": 11.87}, "sites": [["Zr", "2g", 0, 0, 0.3273], ["Cr", "1a", 0, 0, 0], ["Pd", "1c", 0.5, 0.5, 0], ["Pd", "2e", 0, 0.5, 0.5], ["Pd", "2h", 0.5, 0.5, 0.3331], ["Pd", "4i", 0, 0.5, 0.165]], "relaxed_in": "r²SCAN", "before_relaxation": {"source": "a calculated one from the Alexandria database", "space_group": "P4/mmm", "cell": {"a": 4.004, "c": 11.96}, "sites": [["Zr", "2g", 0, 0, 0.3276], ["Cr", "1a", 0, 0, 0], ["Pd", "1c", 0.5, 0.5, 0], ["Pd", "2e", 0, 0.5, 0.5], ["Pd", "2h", 0.5, 0.5, 0.332], ["Pd", "4i", 0, 0.5, 0.1633]]}}, "notes_on_the_results": {"notes": ["The formation energy is relative to ω-Zr (lower in r²SCAN than its usual form), antiferromagnetic bcc Cr and fcc Pd (ferromagnetic in r²SCAN, unlike the real metal; the moments lower that metal by about 10 meV per Pd atom).", "A non-collinear magnetic order, of which none was calculated, is likely to be lower.", "In its magnetic order, a distortion shifts atoms by up to 0.02 Å, which is averaged out in the structure that is given."]}, "run_times": {"relaxation_and_ground_state": ["The learned potential PET-OMat, first guess at the structure, which DFT may not use (12 atoms): 6 s on 4 vCPUs (Intel Xeon).", "r²SCAN single point, 2 runs (12 atoms, spin-polarised): 13 s (50 k-points) and 23 s (256 k-points, light settings) on 4 vCPUs (AMD EPYC).", "r²SCAN single point, 11 runs (spin-polarised): from 8 s (12 atoms, 512 k-points, light settings) to 2.6 min (48 atoms, 160 k-points) on 16 vCPUs (AMD EPYC), summing to 8.2 min.", "r²SCAN relaxation, 3 runs (spin-polarised): from 18 s (12 atoms, 196 k-points, 5 steps) to 1.8 min (48 atoms, 72 k-points, 4 steps) on 16 vCPUs (AMD EPYC), summing to 2.8 min.", "r²SCAN single point with band energies (48 atoms, 160 k-points, bands at 97 k-points, spin-polarised): 5.0 min on 16 vCPUs (AMD EPYC).", "Together these used 4.3 vCPU-hours."]}}